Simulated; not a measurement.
{"formula": "BaSc2Si3O10", "space_group": "P2_1/m", "property": "relaxed structure and formation energy", "method": {"name": "r²SCAN", "program": "dft", "known_error": "On oxides and halides in our tests, it missed measured formation enthalpies by 0.07 eV per atom and volumes by 1% on average. Its competing phases and elements may have used one too. Put on one zero, their energies agreed within 0.13 meV per atom in nine of ten, but about one magnetic run in fifty ended in another state."}, "notes": ["A learned potential took the relaxation's first steps, and DFT finished it. No distortion of lower symmetry was looked for, except any that an order of spins or orbitals brings, so the crystal may be unstable against one.", "The hull is built from a list of measured and predicted phases of these elements, in the same method. Most of those were relaxed by a learned potential and then loosely by DFT, which in a few left the potential's cell as it was.", "In our tests the cohesive energies of 22 transition metals missed by 0.4 eV per atom on average, and a compound carries its elements' errors in proportion.", "A label such as Si1 counts that element's sites, in the structure's order.", "The formation energy is relative to bcc Ba, hcp Sc (ferromagnetic in r²SCAN, unlike the real metal; the moments lower that metal by about 40 meV per Sc atom), diamond Si and O₂ molecules.", "Our list of phases has no other structure of this formula, so none was compared.", "The gap in r²SCAN is typically 20 to 30% too narrow, by our tests."], "values": {"formation_energy_eV_per_atom": -3.393, "energy_above_hull_meV_per_atom": 0, "cohesive_energy_eV_per_atom": 6.67, "band_gap_eV": 5.42, "gap_is_direct": false, "least_direct_gap_eV": 5.49, "density_g_per_cm3": 3.93, "volume_Å3_per_atom": 12.44, "magnetic_order": "none", "dimensions_of_bonding": 3, "is_polar": false, "nearest_neighbours_Å": {"Si–O": 1.6, "Sc–O": 2.05, "Ba–O": 2.7}, "neighbours": {"Ba": "10 O (8 at 2.70 to 2.97 and 2 at 3.45 Å) and 1 Si at 3.38 Å [2 more O at 3.57 Å]", "Sc": "6 O at 2.05 to 2.26 Å", "Si1 and Si2": "4 O at 1.60 to 1.66 Å [SiO₄ tetrahedron, angles 104 to 117°]", "O1 and O2": "1 Si at 1.62 Å, 2 Sc at 2.17 to 2.26 Å and 1 Ba at 2.79 to 2.97 Å", "O3": "1 Si at 1.64 Å, 2 Sc at 2.15 and 2.17 Å and 1 Ba at 3.45 Å", "O4 and O5": "1 Si at 1.60 to 1.62 Å, 1 Sc at 2.05 Å (Si–O–Sc 131 to 137°) and 1 Ba at 2.70 to 2.76 Å", "O6": "2 Si at 1.63 and 1.66 Å (137° apart) and 1 Ba at 2.91 Å"}, "shortest_distances_of_other_pairs_Å": {"Si–Si": 3.06, "Sc–Si": 3.29, "Sc–Sc": 3.43, "Ba–Sc": 3.79}, "lowest_mixture_of_other_formulas": [{"formula": "BaSc4Si5O17", "space_group": "P2_1/m", "share_of_atoms": 0.844, "formation_energy_eV_per_atom": -3.413, "structure_is_by_analogy": true}, {"formula": "BaSiO3", "space_group": "C2/c", "share_of_atoms": 0.156, "formation_energy_eV_per_atom": -3.243, "structure_is_from": "the Materials Project"}], "energy_above_that_mixture_meV_per_atom": -6}, "measured": ["Measured at an unlisted temperature: a = 5.273 Å, b = 11.918 Å, c = 6.591 Å and β = 107.06° (Wierzbicka-Wieczorek et al., European Journal of Mineralogy, 2009; COD 9015918). The relaxed volume is 0.5% larger. In the measured cell, the relaxed fractional coordinates put every atom within 0.02 Å of its measured place.", "Measured: volume 12.37 Å³/atom (diffraction)."], "structure": {"cell": {"a": 5.281, "b": 11.948, "c": 6.602, "beta": 107.19}, "sites": [["Ba", "2e", 0.2396, 0.25, 0.4758], ["Sc", "4f", 0.1518, 0.6018, 0.1777], ["Si", "2e", 0.427, 0.25, 0.0121], ["Si", "4f", 0.3028, 0.5537, 0.7104], ["O", "2e", 0.1238, 0.25, 0.8614], ["O", "2e", 0.6539, 0.25, 0.8928], ["O", "4f", 0.102, 0.5424, 0.8577], ["O", "4f", 0.1482, 0.6116, 0.4865], ["O", "4f", 0.4566, 0.0608, 0.6989], ["O", "4f", 0.4587, 0.1424, 0.1686]], "relaxed_in": "r²SCAN", "before_relaxation": {"source": "a measured one from the Crystallography Open Database", "space_group": "P2_1/m", "cell": {"a": 5.273, "b": 11.918, "c": 6.591, "beta": 107.06}, "sites": [["Ba", "2e", 0.2399, 0.25, 0.474], ["Sc", "4f", 0.1522, 0.6017, 0.1772], ["Si", "2e", 0.4268, 0.25, 0.0114], ["Si", "4f", 0.302, 0.5543, 0.7098], ["O", "2e", 0.1236, 0.25, 0.8625], ["O", "2e", 0.6534, 0.25, 0.8915], ["O", "4f", 0.0995, 0.5436, 0.857], ["O", "4f", 0.1494, 0.6126, 0.4865], ["O", "4f", 0.4547, 0.0606, 0.6994], ["O", "4f", 0.4586, 0.1423, 0.168]]}}, "notes_on_the_results": {"notes": ["Through its 10 O, Ba shares edges with 4 Sc and 4 Si, and corners with 4 Sc and 4 Si. Through its 6 O, Sc shares edges with 2 Ba and 2 Sc, and corners with 2 Ba and 6 Si. Through its 4 O, Si1 shares edges with 2 Ba, and corners with 4 Sc and 2 Si (Si–O–Si 137°). Through its 4 O, Si2 shares an edge with 1 Ba, and corners with 2 Ba, 4 Sc and 1 Si (Si–O–Si 137°).", "The relaxed crystal is itself among the listed phases, one from the Materials Project, and the Materials Project or the COD lists a sample in its space group.", "No moments survive from a start with parallel spins.", "The band gap is indirect, from Γ to the zone-boundary point k = (0.5, 0, 0). The least direct gap lies at Γ. Here k is in the reciprocal axes of the conventional cell."]}, "run_times": {"relaxation_and_ground_state": ["The learned potential PET-MAD, first guess at the structure, which DFT may not use (32 atoms): 16 s on 4 vCPUs (AMD EPYC).", "r²SCAN single point, 2 runs (32 atoms): 32 s (24 k-points, spin-polarised) and 78 s (96 k-points) on 4 vCPUs (Intel Xeon).", "r²SCAN relaxation (32 atoms, 24 k-points, 5 steps): 26 s on 4 vCPUs (Intel Xeon 6975P-C).", "r²SCAN single point with band energies (32 atoms, 24 k-points, bands at 77 k-points): 3 s on one H100 GPU.", "r²SCAN single point with band energies (32 atoms, 24 k-points, bands at 36 k-points): 18 s on 16 vCPUs (AMD EPYC).", "Together these used 15 vCPU-minutes and 3 s of an H100."]}}